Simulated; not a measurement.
{"formula": "BaLa3Ag4", "space_group": "P4/mmm", "property": "optical response and colour of a metal", "method": {"name": "r²SCAN", "program": "dft", "known_error": "In our tests on 21 metals, its reflectance near 633 nm missed the measured one by 4 percentage points in the median, but by 19 to 28 in copper, TiN and AuAl₂, and in an earlier test by 38 in VN."}, "notes": ["The spectrum is that of independent particles, without local fields or spin–orbit coupling. The free electrons' damping isn't calculated, but taken as 0.1 eV. The transitions between bands are smeared by 0.1 eV, and their lifetimes, which would smooth peaks and dips, are left out.", "A reflectance is a flat surface's at normal incidence, and the colour is that of its mirror reflection in daylight. They and ε are means over polarisations. The film is free-standing and has that mean ε, and the sunlight is AM1.5G. The sphere is far smaller than the wavelength, and a value for a range is a mean over photon energy. The dip is the lowest clear local minimum from 390 to 750 nm, and its place is only rough.", "r²SCAN puts the filled d bands of Ag too high, so any transitions from them begin too low, in a true metal by some tenths of an eV. r²SCAN misplaces the f levels of La, so the transitions from or to them are unreliable.", "The lowest plasmon is taken as the first energy at which ε₁ rises through zero with an ε₂ under 2, or under 5 if that zero is sharp. The strongest peak of energy loss can lie far higher. Over 8 eV ε₁ often grazes zero, so the plasmon can be many eV wide, and another zero could have counted. Its energy hasn't been tested against measurement."], "values": {"unscreened_plasma_energy_of_free_electrons_eV": 4.4, "polarisation_of_plasmon_and_onset": "none, as they are those of the mean ε", "lowest_plasmon_eV": 10.06, "interband_onset_eV": null, "reflectance_percent": {"450 nm": 43, "550 nm": 57, "633 nm": 49, "650 nm": 48}, "permittivity_at_633_nm": {"ε1": -0.82, "ε2": 14}, "dip_in_reflectance": {"wavelength_nm": 690, "reflectance_percent": 47}, "interband_ε2": {"0.5 eV": 37, "0.75 eV": 23, "1 eV": 19, "1.25 eV": 13, "1.5 eV": 10, "2 eV": 14, "3 eV": 6.8, "5 eV": 5.7}, "plasmonic_quality_−ε1/ε2_at_633_nm": 0.06, "colour_CIELAB": {"L*": 77, "a*": -2, "b*": 10, "C*": 11}, "sunlight_absorbed_by_an_opaque_piece_percent": 43, "daylight_through_a_10_nm_film_percent": 39, "width_of_hyperbolic_range_eV": 0.0, "absorption_of_a_small_sphere_in_water_um2_per_um3": {"400 to 700 nm": 28, "700 to 1350 nm": 9.8}, "mean_interband_ε2_from_800_to_2500_nm": 19}, "structure": {"cell": {"a": 5.494, "c": 7.694}, "sites": [["Ba", "1a", 0, 0, 0], ["La", "1b", 0, 0, 0.5], ["La", "1c", 0.5, 0.5, 0], ["La", "1d", 0.5, 0.5, 0.5], ["Ag", "4i", 0, 0.5, 0.2718]], "relaxed_in": "r²SCAN", "starting_structure": "a calculated one from the Alexandria database"}, "ground_state": {"method": "r²SCAN", "program": "dft", "energy_above_hull_meV_per_atom": 45, "magnetic_order": "none"}, "notes_on_the_results": {"notes": ["The free electrons' plasma energy is 4.40 eV (4.4 across c and 4.5 along c). The mean ε₁ first rises through zero at 3.47 eV, but with an ε₂ of 5.6 that is too damped to count as a plasmon. The lowest zero that is sharp, or has little loss, is the plasmon at 10.06 eV.", "Up to 8 eV, the mean ε₂ of the transitions between bands has local peaks of 14 at 2.0 eV and 7.8 at 4.5 eV. It is already over 1 at 0.3 eV, the lowest energy that is looked at, so no onset is given. A clear window, in which it stays under 1 just above the plasmon, is looked for only where the plasmon lies under 5 eV.", "At 633 nm, depending on the polarisation, it reflects 48% across c and 50% along c, a contrast of 2 points.", "Between 0.5 and 5 eV, a small sphere of it in water absorbs with its most prominent peak at 3.40 eV, where its cross-section for each volume is 48 μm² per μm³ and ε is −0.49 + 5.7i for the polarisation that absorbs most. By 5 eV that cross-section has risen further, to 84. The sphere's plasmon needs ε₁ near −3.5 and a small ε₂.", "From 3.46 eV to 3.52 eV, ε₁ is negative for one polarisation and positive for another. But to count as hyperbolic it has to be larger in size than ε₂ in both, and no such range is 0.05 eV wide. Within that stretch it comes nearest at 3.49 eV, where ε is 0.16 + 5.7i across c and −0.12 + 5.4i along c."]}, "run_times": {"this_property": ["r²SCAN single point with independent-particle optics (8 atoms, 256 k-points, 166 bands, k·p interpolation between the k-points): 1.8 min on 4 vCPUs (AMD EPYC)."]}}